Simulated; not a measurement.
{"subject": "A step of wet etching: the Si–Si bond of Si(SiH₃)₃–SiH₃, attacked in water by F⁻ with NH₄⁺, with 3 further water molecules", "context": "The cluster is a free molecule that stands for one site of silicon, with no lattice to hold it. The etchant is met in ammonium fluoride. Clusters and etchants are crossed systematically, so this needn't be a workable etch, and one step's rate isn't a film's etch rate.", "cluster_smiles": "[SiH3][Si:1]([SiH3])([SiH3])[SiH3:2]", "etchant_smiles": "[F-:3].[NH4+]", "numbered_atoms": "1 is the centre, 2 leaves it, and 3 or an atom like it attacks. Protons on N, O, S and halogens are free to move, so the names are of the starting forms.", "total_charge": 0, "method": {"search": "A learned potential (OrbMol-v2), with a correction for the solvent that we fitted to DFT, searched at random for the complexes, intermediates and saddles, with protons passing directly or by way of the other molecules. It kept only paths on which the named etchant breaks the named bond, though a water may bind the centre too, and which leave the cluster's other bonds whole. So an attack by another of the molecules, on another bond or on a capping group may be faster. Most of that search ran on a quicker network that we taught to copy the potential, which then refined the lowest. All structures are closed shells, so no path by way of radicals, or of the solid's own electrons and holes, was searched.", "structures_and_vibrations": "B3LYP-D4 in PySCF, in a C-PCM continuum of water with SMD's radii (but at least 2 Å for metals), then converged the lowest candidates, followed each saddle downhill to both its ends by relaxations in short steps, and gave the vibrations, by differences of its forces. Its basis is def2-SVP on H to F, and def2-TZVP on heavier atoms without the main groups' f functions, with diffuse functions on N, chalcogens and halogens. Every structure, vibration and energy here is from DFT or beyond. ", "energies": "Final energies are single points by PySCF, in the def2-TZVPD basis with density fitting, in SMD's continuum of water at 25 °C, with SMD18's radii for Br and I and at least 2 Å for each metal. Elements past Kr have def2's scalar-relativistic core potentials, and there is no other relativity, no spin–orbit coupling and no counterpoise correction. The second continuum is C-PCM, with 1.2 times the van der Waals radii (1.32 Å for H, and at least 2.4 Å for metals) and no surface tensions. The values in a vacuum are on the same structures. There most ions with two or more negative charges don't bind their last electrons, which only the basis holds in. CCSD(T) is a composite estimate of its basis limit in a vacuum, with ωB97M-V's solvation energy added: Hartree–Fock in quadruple zeta, MP2's correlation extrapolated from triple and quadruple zeta (both by PySCF), and Psi4's DLPNO-CCSD(T) less its local MP2 in triple zeta, with its normal cut-offs, but for a tight one on pairs and looser ones on triples. The bases are jun-cc-pV(n+d)Z for H, B to F and Al to Cl, cc-pwCVnZ for the d block, and aug-cc-pwCVnZ less its highest diffuse shell for the heavier p block, with core potentials from Cu on. The d block's outer cores and the heavier p block's d shells are correlated, and other cores are frozen. On 14 small reactions of ours, the local approximation was 0.014 eV (0.6% of their mean size) from canonical CCSD(T) on average, and at most 0.04 eV (3%), and bound every complex a little too weakly.", "charges_and_bond_orders": "Charges, Wiberg's bond orders (both in intrinsic atomic orbitals) and frontier levels are ωB97M-V's in SMD. Atoms are numbered by their lines in that point's own structure, and angles are in degrees.", "free_energies": "A free energy adds to each method's energy the zero-point and thermal terms of a rigid rotor and harmonic oscillator, with Grimme's free-rotor entropy for soft modes, at 1 mol/L. Each state is the lowest arrangement that was found for it, with no symmetry number or entropy of conformers, so values are for one bond. Changes of conformer and of hydrogen bonds, the moves of protons away from an intermediate's centre or within the reactants' and products' complexes, and a metal's uptake of water are all taken to be fast.", "barriers_and_rates": "The barrier is the largest rise in free energy along the path, from the separate reactants, their complex, or any intermediate that is reached before that rise's top. B3LYP-D4, with estimated thermal terms, judges which minima off the path are so reached. But where such a minimum seemed deep enough to raise the barrier, and its way in lay within about 30 kJ/mol of that top, ωB97M-V at 25 °C settles it for all methods. Every method's barrier is along the path that is lowest by ωB97M-V, which needn't be its own lowest. Rates are Eyring's, with no tunnelling or recrossing. The continuum is that of pure water at 25 °C at every temperature, which is a rough stand-in for a hot or concentrated bath, and its own entropy is counted in the energy. Bringing molecules together costs a gas's entropy here, so a barrier from the separate reactants probably grows too fast with temperature, by roughly 15 kJ/mol in 100 K, and these rates give no reliable activation energy."}, "known_errors": "These calculations missed their check against measurements, in every method. On 31 measured rates of molecules in water, ωB97M-V's barriers are 13 kJ/mol (17%) off on average, which is over a hundredfold in rate. It orders 49 of 53 clearly different pairs of molecules' rates rightly, but its differences are about as far off as the measured ones are large. Against 19 etch rates of Si, Ge and their compounds, each taken as one site's barrier, it's 27 kJ/mol (30%) off, and orders only 16 of 21 clear pairs rightly, so it doesn't predict selectivities. Its 22 activation energies are 30 kJ/mol (51%) too low on average. No molecule tested an oxidation, fluoride's attack on Si, or any bond of Si or Ge but Si–O, and nothing tested HfO₂, ZrO₂, a low-k film or any III–V compound but AlN. For Si–Si and Si–H bonds, ωB97M-V's barriers are 4 kJ/mol (5%) off on average against five etch rates of silicon, in baths with no oxidant. In our own tests, three new searches in place of the one, with an earlier and less thorough way of following them up, moved 102 barriers by 4 kJ/mol (6%) on average, 13 of them by over 10, and by at most 26. Converging and vibrating the structures again in a triple-zeta basis on every atom moved 21 smaller cases' barriers by 1.2 kJ/mol (1.4%) on average, and by at most 4. The forces leave out the grid's response. Adding it, on a finer grid, moved 34 structures' free energies by 0.3 kJ/mol on average (0.4% of a typical barrier), and by at most 3.", "separate_reactants": {"about": "The zero of every level is the cluster alone at 1 mol/L, and the etchant together with its waters at 1 mol/L, each in the continuum. That leaves out the coming together of F⁻ and NH₄⁺ from a dilute bath, whose free energy is −6 kJ/mol by ωB97M-V at 1 mol/L, from three waters round each. The etchant's waters are arranged as in a further search, for forms with fewer hydrogen bonds, whose softer vibrations lower the free energy. ", "cluster": {"centre": "Si2", "centre's_charge": -0.2, "centre's_neighbours": [{"atoms": "Si2–Si5", "group": "SiH₃, which leaves", "length_ang": 2.345, "bond_order": 0.99, "charge": 0.43}, {"atoms": "Si2–Si1", "group": "SiH₃", "length_ang": 2.344, "bond_order": 0.99, "charge": 0.43, "angle_from_the_leaving_atom": 109}, {"atoms": "Si2–Si3", "group": "SiH₃", "length_ang": 2.345, "bond_order": 0.99, "charge": 0.43, "angle_from_the_leaving_atom": 109}, {"atoms": "Si2–Si4", "group": "SiH₃", "length_ang": 2.344, "bond_order": 0.99, "charge": 0.43, "angle_from_the_leaving_atom": 109}], "highest_filled_eV": -9.749, "lowest_empty_eV": 0.969}, "etchant_with_its_waters": {"molecules": "F⁻ + NH₄⁺ + 3 H₂O", "highest_filled_eV": -11.274, "imaginary_modes_counted_as_real_per_cm": ["50i", "33i", "23i", "15i"]}}, "mechanism": "direct: no adduct of the new group was found to lie on the path", "lowest_path_found": [{"point": "the reactants' complex", "molecules": "Si₅H₁₂ + F⁻ + NH₄⁺ + 3 H₂O", "free_energy_at_25_C_kJ_per_mol": {"ωB97M-V": 43.4, "PBE0-D3(BJ)": 39.3, "r²SCAN-D4": 42.2, "LC-ωPBE-D3(BJ)": 42.9, "ωB97M-V in C-PCM": 45.1}, "energy_without_thermal_terms_by_ωB97M-V_kJ_per_mol": -25.5, "centre": "Si2", "centre's_charge": -0.2, "centre's_neighbours": [{"atoms": "Si2–Si5", "group": "SiH₃, which leaves", "length_ang": 2.346, "bond_order": 0.99, "charge": 0.42}, {"atoms": "Si2–Si1", "group": "SiH₃", "length_ang": 2.345, "bond_order": 0.99, "charge": 0.43, "angle_from_the_leaving_atom": 109}, {"atoms": "Si2–Si3", "group": "SiH₃", "length_ang": 2.345, "bond_order": 0.99, "charge": 0.42, "angle_from_the_leaving_atom": 112}, {"atoms": "Si2–Si4", "group": "SiH₃", "length_ang": 2.345, "bond_order": 0.99, "charge": 0.42, "angle_from_the_leaving_atom": 110}]}, {"point": "held point 1", "what": "No lower saddle was found for this part, in which Si2–F6 forms and Si2–Si5 breaks. In its place this is the structure relaxed with Si2–Si5 held apart, from which DFT falls to the bonded side when it's let go.", "force_left_on_that_bond_eV_per_ang": 0.09, "free_energy_at_25_C_kJ_per_mol": {"ωB97M-V": 142.9, "PBE0-D3(BJ)": 153.3, "r²SCAN-D4": 152.9, "LC-ωPBE-D3(BJ)": 169.2, "ωB97M-V in C-PCM": 140.5}, "energy_without_thermal_terms_by_ωB97M-V_kJ_per_mol": 77.5, "centre": "Si2", "centre's_charge": 0.52, "centre's_neighbours": [{"atoms": "Si2–Si5", "group": "SiH₃, which leaves", "length_ang": 3.817, "bond_order": 0.05, "charge": -0.3}, {"atoms": "Si2–Si1", "group": "SiH₃", "length_ang": 2.356, "bond_order": 0.95, "charge": 0.37, "angle_from_the_leaving_atom": 177}, {"atoms": "Si2–Si3", "group": "SiH₃", "length_ang": 2.352, "bond_order": 0.97, "charge": 0.38, "angle_from_the_leaving_atom": 71}, {"atoms": "Si2–Si4", "group": "SiH₃", "length_ang": 2.355, "bond_order": 0.97, "charge": 0.37, "angle_from_the_leaving_atom": 71}, {"atoms": "Si2–F6", "group": "F", "length_ang": 1.663, "bond_order": 0.57, "charge": -0.58, "hydrogen_bonds_accepted": 1, "angle_from_the_leaving_atom": 75}]}, {"point": "intermediate 1", "what": "an intermediate with the bond broken and a new group on the centre", "molecules": "Si₄H₉F + SiH₃⁻ + NH₄⁺ + 3 H₂O", "free_energy_at_25_C_kJ_per_mol": {"ωB97M-V": 126.6, "PBE0-D3(BJ)": 134.9, "r²SCAN-D4": 138.4, "LC-ωPBE-D3(BJ)": 150.4, "ωB97M-V in C-PCM": 124.6}, "energy_without_thermal_terms_by_ωB97M-V_kJ_per_mol": 60.7, "centre": "Si2", "centre's_charge": 0.47, "centre's_neighbours": [{"atoms": "Si2–Si5", "group": "SiH₃, which leaves", "length_ang": 3.66, "bond_order": 0.07, "charge": -0.2}, {"atoms": "Si2–Si1", "group": "SiH₃", "length_ang": 2.35, "bond_order": 0.97, "charge": 0.39, "angle_from_the_leaving_atom": 74}, {"atoms": "Si2–Si3", "group": "SiH₃", "length_ang": 2.35, "bond_order": 0.97, "charge": 0.38, "angle_from_the_leaving_atom": 77}, {"atoms": "Si2–Si4", "group": "SiH₃", "length_ang": 2.349, "bond_order": 0.97, "charge": 0.4, "angle_from_the_leaving_atom": 80}, {"atoms": "Si2–F6", "group": "F", "length_ang": 1.701, "bond_order": 0.51, "charge": -0.6, "hydrogen_bonds_accepted": 1, "angle_from_the_leaving_atom": 176}]}, {"point": "saddle 1", "what": "Between the two ends of its descents, H24 moves from N7 to Si5.", "unstable_mode_per_cm": "1134i", "that_mode_mostly_changes": ["N7–H24", "Si5–H24"], "free_energy_at_25_C_kJ_per_mol": {"ωB97M-V": 143.2, "PBE0-D3(BJ)": 147.6, "r²SCAN-D4": 145.1, "LC-ωPBE-D3(BJ)": 161.2, "ωB97M-V in C-PCM": 138.8}, "energy_without_thermal_terms_by_ωB97M-V_kJ_per_mol": 94.3, "centre": "Si2", "centre's_charge": 0.49, "centre's_neighbours": [{"atoms": "Si2–Si5", "group": "SiH₃, which leaves", "length_ang": 3.754, "bond_order": 0.04, "charge": 0.09}, {"atoms": "Si2–Si1", "group": "SiH₃", "length_ang": 2.356, "bond_order": 0.97, "charge": 0.4, "angle_from_the_leaving_atom": 81}, {"atoms": "Si2–Si3", "group": "SiH₃", "length_ang": 2.356, "bond_order": 0.97, "charge": 0.38, "angle_from_the_leaving_atom": 74}, {"atoms": "Si2–Si4", "group": "SiH₃", "length_ang": 2.357, "bond_order": 0.97, "charge": 0.39, "angle_from_the_leaving_atom": 74}, {"atoms": "Si2–F6", "group": "F", "length_ang": 1.685, "bond_order": 0.54, "charge": -0.59, "hydrogen_bonds_accepted": 1, "angle_from_the_leaving_atom": 175}], "other_changing_bonds": [{"atoms": "Si5–H24", "length_ang": 1.839, "bond_order": 0.58}, {"atoms": "N7–H24", "length_ang": 1.36, "bond_order": 0.38}]}, {"point": "the products' complex", "molecules": "Si₄H₁₀OF⁻ + SiH₄ + NH₄⁺ + 2 H₂O", "free_energy_at_25_C_kJ_per_mol": {"ωB97M-V": 16.7, "PBE0-D3(BJ)": 45.4, "r²SCAN-D4": 32.7, "LC-ωPBE-D3(BJ)": 36.5, "ωB97M-V in C-PCM": 9.3}, "energy_without_thermal_terms_by_ωB97M-V_kJ_per_mol": -53.9, "centre": "Si2", "centre's_charge": 0.6, "centre's_neighbours": [{"atoms": "Si2–Si5", "group": "SiH₄, which leaves", "length_ang": 4.263, "bond_order": 0, "charge": 0.58}, {"atoms": "Si2–Si1", "group": "SiH₃", "length_ang": 2.352, "bond_order": 0.95, "charge": 0.35}, {"atoms": "Si2–Si3", "group": "SiH₃", "length_ang": 2.35, "bond_order": 0.95, "charge": 0.34}, {"atoms": "Si2–Si4", "group": "SiH₃", "length_ang": 2.351, "bond_order": 0.95, "charge": 0.35}, {"atoms": "Si2–F6", "group": "F", "length_ang": 1.801, "bond_order": 0.39, "charge": -0.67, "hydrogen_bonds_accepted": 0}, {"atoms": "Si2–O10", "group": "OH", "length_ang": 1.917, "bond_order": 0.42, "charge": -0.87, "hydrogen_bonds_accepted": 2}]}], "barrier": {"at_25_C_kJ_per_mol": {"ωB97M-V": 143.2, "PBE0-D3(BJ)": 153.3, "r²SCAN-D4": 152.9, "LC-ωPBE-D3(BJ)": 169.2, "ωB97M-V in C-PCM": 140.5}, "range_over_the_methods_kJ_per_mol": 28.7, "that_range_as_percent_of_ωB97M-V's_barrier": 20, "by_ωB97M-V_it_runs": "from the separate reactants to saddle 1", "its_parts_by_ωB97M-V_kJ_per_mol": {"energy_in_a_vacuum": -15.6, "the_continuum": 109.9, "zero_point_energy": -10.9, "thermal_enthalpy": -1.1, "minus_T_times_entropy": 60.9}, "the_same_rise_by_the_structures'_B3LYP-D4_kJ_per_mol": 158.3}, "rates": [{"celsius": 25, "barrier_by_ωB97M-V_kJ_per_mol": 143.2, "log10_of_the_rate_per_second_with_1_mol_per_L_of_etchant_with_its_parts_together": {"ωB97M-V": -12.3, "PBE0-D3(BJ)": -14.1, "r²SCAN-D4": -14.0, "LC-ωPBE-D3(BJ)": -16.9, "ωB97M-V in C-PCM": -11.8}}, {"celsius": 80, "barrier_by_ωB97M-V_kJ_per_mol": 153.5, "log10_of_the_rate_per_second_with_1_mol_per_L_of_etchant_with_its_parts_together": {"ωB97M-V": -9.8, "PBE0-D3(BJ)": -11.4, "r²SCAN-D4": -11.3, "LC-ωPBE-D3(BJ)": -13.7, "ωB97M-V in C-PCM": -9.5}}], "net_reaction": {"about": "That bond's reaction with the neutral reagent, between separate molecules in the continuum with no explicit water, each at 1 mol/L but for water, which is pure. Against eight measured equilibria, ωB97M-V's net reactions are 28 kJ/mol (109%) too favourable for the four in which HF replaces a borate's OH, and 6 (47%) off on average for the rest. Against the NBS tables (Wagman et al., J. Phys. Chem. Ref. Data 11, Suppl. 2, 1982), ωB97M-V in SMD hydrates a lone HF 14 kJ/mol (43%) too weakly, and a water 4 kJ/mol (16%) too strongly, which by itself makes the side with HF too high.", "smiles": "F + [SiH3][Si]([SiH3])([SiH3])[SiH3] >> F[Si]([SiH3])([SiH3])[SiH3] + [SiH4]", "free_energy_at_25_C_kJ_per_mol": {"ωB97M-V": -78.7, "PBE0-D3(BJ)": -54.5, "r²SCAN-D4": -71.6, "LC-ωPBE-D3(BJ)": -61.7, "CCSD(T)": -69.8, "ωB97M-V in C-PCM": -79.9}, "energy_without_thermal_terms_by_ωB97M-V_kJ_per_mol": -68.6}, "other_saddles_or_held_points": {"about": "These are the structures' own B3LYP-D4 energies, with no thermal terms, above the reactants' complex. None is on the paths above.", "list": [{"between": ["the reactants' complex", "an adduct"], "is_a_saddle": true, "energy_kJ_per_mol": 88.1, "changing_bonds_ang": ["Si–O 2.08", "F–H 1.10", "O–H 1.56", "O–H 1.02", "O–H 1.27"]}]}, "starts_in_the_search": 8726, "series": ["Si–SiH₃, with H or SiH₃ on the centre, in which what changes is the number of SiH₃ groups on the centre", "Si–SiH₃, with OH or SiH₃ on the centre, in which what changes is the number of SiH₃ groups on the centre", "Si–SiH₃, with F or SiH₃ on the centre, in which what changes is the number of SiH₃ groups on the centre", "Si–SiH₃, with SiH₃ or OSiH₃ on the centre, in which what changes is the number of OSiH₃ groups on the centre", "Si(SiH₃)₃–SiH₃ with each etchant"], "structures_ang": {"the separate cluster": ["Si -1.645 -0.179 1.660", "Si 0.002 0.001 0.002", "Si -0.176 2.089 -1.051", "Si 2.125 -0.210 0.975", "Si -0.302 -1.699 -1.583", "H -1.563 -1.501 2.335", "H -2.999 -0.040 1.061", "H -1.471 0.885 2.684", "H 0.858 2.225 -2.111", "H 0.011 3.185 -0.065", "H -1.516 2.241 -1.677", "H 2.344 0.861 1.983", "H 2.256 -1.527 1.652", "H 3.184 -0.105 -0.063", "H -1.643 -1.584 -2.216", "H 0.732 -1.605 -2.648", "H -0.197 -3.035 -0.939"], "the reactants' complex": ["Si 1.779 -3.276 2.229", "Si 1.189 -1.297 1.119", "Si -0.974 -1.539 0.247", "Si 1.187 0.474 2.658", "Si 2.771 -0.876 -0.561", "F -2.463 2.563 -0.870", "N 0.110 2.314 -1.220", "O -0.200 0.086 -2.970", "O -2.854 0.738 -2.678", "O -2.660 2.052 1.686", "H 1.766 -4.428 1.288", "H 0.820 -3.559 3.330", "H 3.143 -3.162 2.811", "H -1.514 -0.232 -0.194", "H -1.867 -2.079 1.308", "H -0.985 -2.483 -0.900", "H 0.931 1.759 1.953", "H 2.499 0.572 3.350", "H 0.126 0.278 3.680", "H 2.584 0.475 -1.150", "H 2.661 -1.887 -1.646", "H 4.142 -0.949 0.012", "H 0.593 2.106 -0.341", "H -0.927 2.489 -1.038", "H 0.544 3.138 -1.649", "H 0.186 1.500 -1.867", "H 0.059 0.236 -3.891", "H -1.178 0.245 -2.945", "H -2.766 1.425 -1.956", "H -3.358 0.013 -2.278", "H -2.745 1.092 1.777", "H -2.602 2.212 0.705"], "held point 1": ["Si 2.320 -2.266 1.101", "Si 0.752 -1.356 -0.404", "Si -0.387 -3.043 -1.582", "Si 1.855 0.143 -1.847", "Si -1.799 0.257 -2.740", "F -0.338 -0.592 0.592", "N -0.915 2.268 -0.015", "O -0.290 0.514 3.163", "O -2.617 1.729 2.217", "O 1.434 2.091 1.630", "H 3.353 -2.998 0.319", "H 1.690 -3.215 2.058", "H 2.992 -1.191 1.881", "H -1.754 -3.211 -1.026", "H 0.338 -4.336 -1.425", "H -0.474 -2.737 -3.031", "H 1.508 1.561 -1.587", "H 3.325 0.004 -1.615", "H 1.597 -0.201 -3.266", "H -2.665 1.471 -3.088", "H -1.274 -0.005 -4.146", "H -2.924 -0.774 -2.757", "H 0.965 1.536 2.292", "H -1.638 2.129 0.725", "H -1.023 1.533 -0.756", "H -1.031 3.192 -0.442", "H -0.318 -0.192 2.493", "H -0.137 0.067 4.010", "H -1.873 1.342 2.731", "H 0.021 2.204 0.437", "H 2.201 1.564 1.360", "H -2.894 2.511 2.719"], "intermediate 1": ["Si -1.773 1.060 0.461", "Si -0.414 -0.420 1.679", "Si 1.536 -1.176 0.608", "Si -1.580 -2.090 2.848", "Si -1.723 -2.367 -1.129", "F 0.183 0.579 2.920", "N 0.597 1.653 -2.789", "O 2.160 2.290 -0.543", "O 0.260 -1.047 -3.500", "O 1.448 2.917 2.039", "H -3.204 0.864 0.816", "H -1.621 0.870 -1.003", "H -1.409 2.467 0.787", "H 2.740 -0.613 1.281", "H 1.575 -0.780 -0.819", "H 1.616 -2.658 0.688", "H -1.004 -3.432 2.579", "H -1.489 -1.841 4.316", "H -3.018 -2.100 2.476", "H -3.119 -1.813 -0.864", "H -1.086 -1.700 0.122", "H -1.944 -3.716 -0.451", "H 2.234 3.133 2.563", "H 1.082 2.107 -3.570", "H 0.502 0.626 -2.991", "H 1.134 1.822 -1.905", "H 1.893 2.484 0.389", "H 2.956 1.742 -0.469", "H -0.339 -1.526 -2.857", "H -0.339 2.064 -2.701", "H 1.053 2.143 2.483", "H 1.094 -1.543 -3.465"], "saddle 1": ["Si -3.136 0.950 1.983", "Si -1.647 -0.266 0.623", "Si 0.301 -0.970 1.746", "Si -1.311 0.682 -1.509", "Si 0.429 2.816 1.155", "F -2.468 -1.697 0.279", "N 3.114 1.618 -0.104", "O -1.453 -3.490 -1.637", "O 2.332 -0.500 -2.081", "O 1.229 -2.914 -1.360", "H -2.550 1.198 3.325", "H -4.394 0.171 2.158", "H -3.478 2.253 1.357", "H 0.376 -0.337 3.088", "H 1.530 -0.630 0.991", "H 0.248 -2.447 1.923", "H -1.249 -0.406 -2.521", "H -2.451 1.575 -1.851", "H -0.057 1.470 -1.571", "H 0.343 3.366 2.559", "H -0.620 1.709 1.246", "H -0.354 3.838 0.367", "H 3.709 1.225 0.631", "H 1.999 2.165 0.451", "H 3.646 2.337 -0.600", "H 1.472 -3.251 -0.484", "H 2.861 0.867 -0.766", "H -1.922 -2.914 -1.005", "H -1.766 -3.203 -2.509", "H 3.085 -0.762 -2.631", "H 0.263 -3.103 -1.451", "H 1.918 -1.351 -1.801"], "the products' complex": ["Si 1.978 -0.352 1.105", "Si -0.237 -0.678 0.382", "Si -0.600 -1.738 -1.684", "Si -1.991 0.195 1.681", "Si -2.971 -3.872 1.079", "F -0.226 -2.232 1.293", "N 1.824 1.575 -2.296", "O 2.805 3.738 -0.734", "O 0.545 3.247 0.717", "O -0.197 0.992 -0.561", "H 2.706 0.774 0.455", "H 2.792 -1.581 0.877", "H 2.017 -0.094 2.574", "H 0.523 -1.422 -2.618", "H -0.724 -3.222 -1.647", "H -1.833 -1.211 -2.343", "H -3.112 0.666 0.813", "H -2.578 -0.733 2.688", "H -1.523 1.399 2.430", "H -2.729 -3.582 2.511", "H -3.081 -2.614 0.306", "H -4.257 -4.612 0.958", "H 1.490 1.856 -3.223", "H 2.313 2.375 -1.834", "H 2.048 3.605 -0.107", "H 2.470 0.786 -2.400", "H 0.626 3.042 1.661", "H 3.598 3.505 -0.227", "H 0.239 2.399 0.291", "H 1.005 1.295 -1.679", "H -1.887 -4.722 0.534", "H -1.032 1.213 -1.002"]}, "run_times": ["search by a learned potential (OrbMol-v2) plus a model of solvation (32 atoms): 743 s on 32 vCPUs (AMD EPYC).", "convergence of saddles, with the descents to their ends, by B3LYP-D4 in C-PCM water, in PySCF, 9 runs (32 atoms): 533 to 2,357 s each on 16 vCPUs (AMD EPYC, Intel Xeon).", "relaxation of the lowest candidates by B3LYP-D4 in C-PCM water, in PySCF, 3 runs (32 atoms): 695 to 1,593 s each on 16 vCPUs (AMD EPYC).", "vibrations by B3LYP-D4 in C-PCM water, in PySCF, 5 runs (32 atoms): 835 to 2,462 s each on 32 vCPUs (AMD EPYC, Intel Xeon).", "def2-TZVPD single points in PySCF, in four functionals in SMD water, and in ωB97M-V also in C-PCM and a vacuum, 11 runs (2 to 32 atoms): 11 to 1,927 s each on 4 vCPUs (AMD EPYC).", "search by a learned potential (OrbMol-v2) plus a model of solvation, 3 runs (14 to 17 atoms): 19 to 397 s each on 16 vCPUs (AMD EPYC).", "relaxation of the lowest candidates by B3LYP-D4 in C-PCM water, in PySCF (17 atoms): 21 s on 8 vCPUs (AMD EPYC).", "vibrations by B3LYP-D4 in C-PCM water, in PySCF, 2 runs (14 to 17 atoms): 146 to 277 s each on 16 vCPUs (AMD EPYC).", "relaxation of the lowest candidates by B3LYP-D4 in C-PCM water, in PySCF, 4 runs (2 to 15 atoms): 12 to 152 s each on 4 vCPUs (AMD EPYC).", "vibrations by B3LYP-D4 in C-PCM water, in PySCF, 3 runs (2 to 15 atoms): 7 to 250 s each on 4 vCPUs (AMD EPYC).", "search by a learned potential (OrbMol-v2) plus a model of solvation, 2 runs (2 to 5 atoms): 11 to 16 s each on 4 vCPUs (AMD EPYC)."]}